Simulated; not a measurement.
{"formula": "KBaHgBi", "space_group": "F-43m", "property": "band gap", "method": {"name": "HSE06, without phonons or spin–orbit coupling, but for the values that name the coupling", "program": "dft", "known_error": "In our tests on 56 compounds of Tl, Pb or Bi, HSE06 without spin–orbit coupling missed the measured gap by 0.5 eV on average, and was usually too wide."}, "notes": ["HSE06's band edges were sought on its k-mesh, at points where the ground state's bands lie at or near their edges, and where its own levels pointed to a narrower gap. So a place that symmetry doesn't fix is usually taken from those bands, and is only rough.", "The change that spin–orbit coupling makes to the gap is from HSE06 made self-consistent with it.", "In our tests on 16 gaps under 4 eV, HSE06 with the coupling was 0.2 eV narrower than measured on average, and it can be 1 eV narrower in an ionic crystal.", "Coordinates of k are in the reciprocal axes of the conventional cell.", "The remaining notes are on the crystal's structure and ground state.", "The ground state's two gaps alone don't show whether spin–orbit coupling has inverted the bands."], "caution": "Some of these results are doubtful; see the notes after them.", "values": {"band_gap_eV": 1.05, "gap_type": "indirect", "valence_top_at": "near k = (0.41, 0.41, 0.41)", "conduction_bottom_at": "near k = (0.43, 0.01, 0.01)", "least_direct_gap_eV": 1.34, "least_direct_gap_at": "L", "band_gap_with_spin_orbit_eV": 0.74, "gap_type_with_spin_orbit": "indirect, but nearly direct", "least_direct_gap_with_spin_orbit_eV": 0.76}, "structure": {"cell": {"a": 8.329}, "sites": [["K", "4a", 0, 0, 0], ["Ba", "4b", 0.5, 0.5, 0.5], ["Hg", "4c", 0.25, 0.25, 0.25], ["Bi", "4d", 0.75, 0.75, 0.75]], "relaxed_in": "r²SCAN+rVV10", "starting_structure": "a calculated one from the Open Quantum Materials Database"}, "ground_state": {"method": "r²SCAN+rVV10", "program": "dft", "energy_above_hull_meV_per_atom": 0, "band_gap_eV": 0.91, "band_gap_with_spin_orbit_eV": 0.63, "magnetic_order": "none"}, "notes_on_the_results": {"notes": ["In so narrow a gap the coupling may have inverted the bands, which this calculation doesn't check."]}, "run_times": {"this_property": ["HSE06 single point with band energies (4 atoms, 5×5×5 k-mesh, bands at 6 k-points): 20 s on 16 vCPUs (Intel Xeon).", "HSE06+SOC single point with band energies (4 atoms, 5×5×5 k-mesh, bands at 5 k-points): 2.7 min on 16 vCPUs (Intel Xeon).", "Together these used 49 vCPU-minutes."]}}